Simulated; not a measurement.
{"formula": "Mg2BrCl3", "space_group": "R-3m", "property": "point defect", "of": {"defect": "interstitial Cl"}, "method": {"name": "HSE06 supercell at one k-point, with the atoms held where r²SCAN+rVV10 left them after a search in PBEsol, and corrected for its size", "program": "VASP 6.6.1, with our DFT code for the band gap and the permittivities, and pydefect 0.10.1 for the correction"}, "notes": ["Charges from +1 to −1 were calculated, in a supercell of 48 atoms whose images lie 10.4 Å apart. There, at one mean-value k-point, away from Γ, VASP relaxed nine defect structures with PBEsol, and then, with r²SCAN+rVV10, the best at each charge that the defect held. A relaxation stops, often at its first step in the second functional, once it is predicted to gain under 4 meV more in the first or 8 meV in the second, and that gain is counted. One that runs out of steps may have up to 50 meV left. The size correction (after Kumagai and Oba) uses a static permittivity of 3.5 to 6.3 by axis.", "Each charge's spin was chosen at a k-point that splits degenerate levels, and in PBEsol unless another came close there, so a higher one may be the true one. Only its likeliest places were calculated, so a lower one may have been missed. Only the nearest neighbours are listed, so longer bonds may be left out.", "The remaining notes are on the crystal's structure and ground state.", "The gap of a halide in r²SCAN+rVV10 is typically 25 to 35% too narrow, by our tests."], "caution": "Some of these results are doubtful; see the notes after them.", "values": {"host_band_gap_eV": 6.52, "stable_charges": [1, 0, -1], "transition_levels": [{"charges": "+1/0", "above_valence_band_eV": 2.06, "below_conduction_band_eV": 4.46}, {"charges": "0/-1", "above_valence_band_eV": 2.46, "below_conduction_band_eV": 4.06}]}, "structure": {"cell": {"a": 7.346, "c": 18.01}, "sites": [["Mg", "3a", 0, 0, 0], ["Mg", "9e", 0.5, 0, 0], ["Br", "6c", 0, 0, 0.2459], ["Cl", "18h", 0.1657, 0.8343, 0.5921]], "relaxed_in": "r²SCAN+rVV10", "starting_structure": "a calculated one from the Alexandria database"}, "ground_state": {"method": "r²SCAN+rVV10", "program": "our DFT code", "energy_above_hull_meV_per_atom": 5, "magnetic_order": "none"}, "notes_on_the_results": {"notes": ["VASP then ran HSE06 on three of the defect's structures and on the perfect cell, with the atoms held. Those are the states that were stable in r²SCAN or might become so, and the hybrid hasn't tested any other charge. The valence-band top is the perfect cell's highest level, moved by r²SCAN's step from its k-point to the true top, and the gap of 6.5 eV is HSE06's by our DFT code.", "As the Fermi level rises through the gap, the defect's charge goes from +1 to 0, then −1. (+1/0) lies 2.06 eV above the valence-band top and 4.46 eV below the conduction-band bottom. (0/−1) lies 2.46 eV above the valence-band top and 4.06 eV below the conduction-band bottom.", "Counting from the valence-band top, the study from r²SCAN+rVV10's energies, in the same gap, has (+1/0) at 2.03 eV; (0/−1) at 2.51 eV.", "At a charge of −1, it has 3 Mg at 2.55 Å and 3 Cl at 2.82 Å. At a charge of 0, with one unpaired electron and 90% of the atoms' spin on two Cl, it has 1 Mg at 2.37 Å and 1 Cl at 2.40 Å, and one Cl atom has moved 1.2 Å away from it. At a charge of +1, it has 1 Br at 2.27 Å and 1 Cl at 2.33 Å.", "HSE06 often makes so wide a gap too narrow, by a few tenths of an eV or, in the widest, by over 2 eV, so levels may lie further from one edge or both than is given, and one just inside the true gap may be missed."], "on_the_method": {"known_error": "This sort of defect wasn't checked systematically, but donors' levels deeper than 0.1 eV were 0.3 eV from measured ones on average, and anion vacancies' 0.5 eV."}}, "run_times": {"this_property": ["Our DFT code, r²SCAN single point, 2 runs (12 atoms): 6 s (3×3×3 k-mesh) and 7 s (5×5×5 k-mesh) on 4 vCPUs.", "Our DFT code, r²SCAN single point with band energies, 3 runs (12 atoms): from 6 s (3×3×3 k-mesh, bands at 3 k-points) to 8 s (4×4×4 k-mesh, bands at 4 k-points) on 4 vCPUs, summing to 22 s.", "Our DFT code, HSE06 single point (12 atoms, 25 k-points): 17 s on 16 vCPUs (Intel Xeon).", "Our DFT code, r²SCAN DFPT Γ-point phonons, permittivity and Born charges with their ground state (12 atoms, 3×3×3 k-mesh, further k-points of its own for the field's response): 21 s on 16 vCPUs (Intel Xeon).", "pydefect, finite-size charge corrections, 11 runs: 2 to 3 s each on 4 vCPUs, summing to 24 s.", "Its runs, timed or not, include those on the perfect crystal, and the semilocal search for the defect's structures."]}}